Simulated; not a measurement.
{"formula": "VGa", "space_group": "P4/mmm", "property": "orbital make-up of the electronic states", "method": {"name": "r²SCAN, with Löwdin's projections of the states", "program": "our DFT code", "known_error": "In our tests on 61 crystals, our DFT code and VASP agreed within 0.05 eV on a centre and 1 point on a share nine times in ten, but another choice of orbitals often changes a share by 10 to 60% of itself, and typically moves a centre by 0.1 eV, or by 0.3 for an early metal's d and 0.7 for a metal's p."}, "notes": ["Our DFT code projects the states on free atoms' orbitals, made orthogonal by Löwdin's method, and our own script averages over energy, so counts and shares are approximate.", "A shell's centre is the mean energy of the middle 80% of its filled states, over all its element's atoms, and its marks are the means around their 10% and 90% points. Its count includes its share of the bonds, so a formally empty shell has one too.", "Energies are from the Fermi level, and states are counted down to −17 eV. A shell may have gaps between its marks, so its centre is a mean and needn't be a level. Weight in a distant band can pull a mark far out, and the centre too.", "Densities of states are of both spins, and are converged to about 5%, except beside narrow peaks and in dips. Those at the Fermi level are averaged over about 0.1 eV, so beside a steep edge they take in its tail.", "The rest of the states lies in shells that aren't named, such as most elements' outer s, or in no orbital, as between the atoms. Most metals' empty p shells aren't projected on, so their neighbours' counts and shares take in part of that weight.", "The remaining notes are on the crystal's structure and ground state.", "r²SCAN can give a metal moments that are too large, or that the real one lacks, and can choose the wrong order.", "r²SCAN's large moments on V made several metals' volumes over 5% too large in our tests."], "caution": "The crystal's structure or ground state is in some doubt; see the notes after the results.", "values": {"filled_shells": {"V 3d": {"electrons_per_atom": 3.9, "centre_eV": -2.05, "lower_mark_eV": -4.5, "upper_mark_eV": -0.6}, "Ga 4s": {"electrons_per_atom": 1.1, "centre_eV": -7.62, "lower_mark_eV": -10.4, "upper_mark_eV": -4.0}, "Ga 4p": {"electrons_per_atom": 2.4, "centre_eV": -4.0, "lower_mark_eV": -8.5, "upper_mark_eV": -1.5}}, "states_at_the_fermi_level_per_eV_per_atom": 0.5, "mean_states_per_eV_per_atom_in_ranges_from_the_fermi_level": {"−1.5 to 0 eV": 0.48, "−0.3 to 0 eV": 0.43, "0 to 0.3 eV": 0.68, "0 to 1.5 eV": 0.98}, "shares_at_the_fermi_level_percent": {"V 3d": 79, "Ga 4p": 14, "Ga 4s": 1, "the rest": 5}, "states_at_the_fermi_level_per_eV_per_atom_of_its_element": {"V 3d": 0.8, "Ga 4s": 0.015, "Ga 4p": 0.15}}, "structure": {"cell": {"a": 2.726, "c": 3.866}, "sites": [["V", "1a", 0, 0, 0], ["Ga", "1d", 0.5, 0.5, 0.5]], "relaxed_in": "r²SCAN", "starting_structure": "a calculated one from the Alexandria database"}, "ground_state": {"method": "r²SCAN", "program": "our DFT code", "energy_above_hull_meV_per_atom": 0, "magnetic_order": "antiferromagnetic"}, "notes_on_the_results": {"notes": ["Within 1.5 eV of the Fermi level the density of states, per eV and atom and averaged over about 0.1 eV, is highest (1.48) at +1.10 eV. Within 1.5 eV of the Fermi level it is lowest (0.33) at −0.95 eV.", "The remaining notes are on the crystal's structure and ground state.", "Learned potentials relaxed some other structures of this formula and put them higher, and DFT didn't calculate them, so one may still be lower."]}, "run_times": {"this_property": ["Our DFT code, r²SCAN single point with density of states (4 atoms, 10×10×10 k-mesh, 19×19×19 k-mesh for the density of states, spin-polarised): 16 s on 16 vCPUs (AMD EPYC)."]}}